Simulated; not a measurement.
{"formula": "W5CrIr6", "space_group": "Immm", "property": "orbital make-up of the electronic states", "method": {"name": "r²SCAN, with Löwdin's projections of the states", "program": "our DFT code", "known_error": "In our tests on 61 crystals, our DFT code and VASP agreed within 0.05 eV on a centre and 1 point on a share nine times in ten, but another choice of orbitals often changes a share by 10 to 60% of itself, and typically moves a centre by 0.1 eV, or by 0.3 for an early metal's d and 0.7 for a metal's p."}, "notes": ["Our DFT code projects the states on free atoms' orbitals, made orthogonal by Löwdin's method, and our own script averages over energy, so counts and shares are approximate.", "A shell's centre is the mean energy of the middle 80% of its filled states, over all its element's atoms, and its marks are the means around their 10% and 90% points. Its count includes its share of the bonds, so a formally empty shell has one too.", "Energies are from the Fermi level, and states are counted down to −12 eV, or −17 for W 5d and Cr 3d. A shell may have gaps between its marks, so its centre is a mean and needn't be a level. Weight in a distant band can pull a mark far out, and the centre too.", "Densities of states are of both spins, and are converged to about 5%, except beside narrow peaks and in dips. Those at the Fermi level are averaged over about 0.1 eV, so beside a steep edge they take in its tail.", "The rest of the states lies in shells that aren't named, such as most elements' outer s, or in no orbital, as between the atoms. Most metals' empty p shells aren't projected on, so their neighbours' counts and shares take in part of that weight.", "These states are calculated without spin–orbit coupling, which would split Ir 5d and W 5d.", "The remaining notes are on the crystal's structure and ground state.", "r²SCAN puts the magnetic metals Cr, Fe and Co too low in energy beside many of their compounds, so one that has been made can seem unstable, most of all where that element is among its competing phases.", "r²SCAN can give a metal moments that are too large, or that the real one lacks, and can choose the wrong order."], "values": {"filled_shells": {"W 5d": {"electrons_per_atom": 4.9, "centre_eV": -3.34, "lower_mark_eV": -6.3, "upper_mark_eV": -0.8}, "Cr 3d": {"electrons_per_atom": 5.0, "centre_eV": -2.16, "lower_mark_eV": -5.2, "upper_mark_eV": -0.5}, "Ir 5d": {"electrons_per_atom": 7.8, "centre_eV": -3.72, "lower_mark_eV": -6.2, "upper_mark_eV": -1.2}}, "states_at_the_fermi_level_per_eV_per_atom": 0.44, "mean_states_per_eV_per_atom_in_ranges_from_the_fermi_level": {"−1.5 to 0 eV": 0.85, "−0.3 to 0 eV": 0.53, "0 to 0.3 eV": 0.46, "0 to 1.5 eV": 0.66}, "shares_at_the_fermi_level_percent": {"W 5d": 44, "Ir 5d": 32, "Cr 3d": 15, "the rest": 10}, "states_at_the_fermi_level_per_eV_per_atom_of_its_element": {"W 5d": 0.46, "Cr 3d": 0.81, "Ir 5d": 0.28}}, "structure": {"cell": {"a": 3.898, "b": 7.741, "c": 11.661}, "sites": [["W", "2a", 0, 0, 0], ["W", "4i", 0, 0, 0.3336], ["W", "4j", 0.5, 0, 0.1674], ["Cr", "2d", 0.5, 0, 0.5], ["Ir", "4h", 0, 0.2474, 0.5], ["Ir", "8l", 0, 0.2512, 0.1661]], "relaxed_in": "r²SCAN", "starting_structure": "a calculated one from the Alexandria database"}, "ground_state": {"method": "r²SCAN", "program": "our DFT code", "energy_above_hull_meV_per_atom": 32, "magnetic_order": "antiferromagnetic"}, "notes_on_the_results": {"notes": ["Within 1.5 eV of the Fermi level the density of states, per eV and atom and averaged over about 0.1 eV, is highest (1.08) at −1.45 eV. Within 1.5 eV of the Fermi level it is lowest (0.44) at the Fermi level."]}, "run_times": {"this_property": ["Our DFT code, r²SCAN single point with density of states (24 atoms, 10×10×10 k-mesh, 18×18×18 k-mesh for the density of states, spin-polarised): 12 min on 32 vCPUs (Intel Xeon)."]}}